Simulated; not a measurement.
{"formula": "MgP4", "space_group": "P2_1/c", "property": "point defect", "of": {"defect": "Ge on P's site", "site": ["P", "4e", 0.3975, 0.6086, 0.0994]}, "method": {"name": "HSE06 supercell at one k-point, with the atoms held where r²SCAN left them after a search in PBEsol, and corrected for its size", "program": "VASP 6.6.1, with our DFT code for the band gap and the permittivities, and pydefect 0.10.1 for the correction"}, "notes": ["Charges from +1 to −1 were calculated, in a supercell of 50 atoms whose images lie 9.8 Å apart. There, at one mean-value k-point, away from Γ, VASP relaxed nine defect structures with PBEsol, and then, with r²SCAN, the best at each charge that the defect held. A relaxation stops, often at its first step in the second functional, once it is predicted to gain under 4 meV more in the first or 8 meV in the second, and that gain is counted. One that runs out of steps may have up to 50 meV left. The size correction (after Kumagai and Oba) uses a static permittivity of 10.6 to 13.1 by axis. Of two sites it is on the one that is lowest at a charge of −1, by 0.63 eV in PBEsol. Its other charges were started only there, and on another site its levels may differ.", "Only the nearest neighbours are listed, so longer bonds may be left out."], "caution": "Some of these results are doubtful; see the notes after them.", "values": {"host_band_gap_eV": 1.2, "stable_charges": [0, -1], "transition_levels": [{"charges": "0/-1", "above_valence_band_eV": null, "below_conduction_band_eV": null}]}, "structure": {"cell": {"a": 5.176, "b": 5.104, "c": 7.56, "beta": 98.76}, "sites": [["Mg", "2a", 0, 0, 0], ["P", "4e", 0.2536, 0.206, 0.7536], ["P", "4e", 0.3975, 0.6086, 0.0994]], "relaxed_in": "r²SCAN", "starting_structure": "a measured one from the Crystallography Open Database"}, "ground_state": {"method": "r²SCAN", "program": "our DFT code", "energy_above_hull_meV_per_atom": 0, "magnetic_order": "none"}, "notes_on_the_results": {"notes": ["VASP then ran HSE06 on two of the defect's structures and on the perfect cell, with the atoms held. Those are the states that were stable in r²SCAN or might become so, and the hybrid hasn't tested any other charge. The valence-band top is the perfect cell's highest level, moved by r²SCAN's step from its k-point to the true top, and the gap of 1.2 eV is HSE06's by our DFT code.", "A carrier is widely spread in the hybrid. In so small a cell its exchange with itself and the size correction then make its level too deep, so that isn't settled. In our tests such acceptors came out 0.15 to 0.35 eV deeper than measured.", "As the Fermi level rises through the gap, the defect's charge goes from 0 to −1. (0/−1) isn't settled, and came out 0.22 eV above the valence-band top and 0.99 eV below the conduction-band bottom. No positive state was found to be stable in the gap.", "Counting from the valence-band top, the study from r²SCAN's energies, in the same gap, has (0/−1) at 0.08 eV.", "At a charge of −1, it has 3 P at 2.34 to 2.39 Å and 1 Mg at 2.78 Å, where P had 3 P at 2.18 to 2.26 Å and 1 Mg at 2.88 Å. At a charge of 0, with one unpaired electron, it has 3 P at 2.33 to 2.38 Å and 1 Mg at 2.80 Å, where P had 3 P at 2.18 to 2.26 Å and 1 Mg at 2.88 Å.", "At a charge of 0 a carrier has a wide orbital, which in so small a cell gains up to 0.13 eV too much by exchange with itself, so it may be bound that much less.", "The remaining notes are on the crystal's structure and ground state.", "At its size, the gap in r²SCAN is typically 20 to 40% too narrow, by our tests, and can be under half the real one."], "on_the_method": {"known_error": "Only two deep acceptors' levels were checked, which were 0.06 and 0.13 eV deeper than measured."}}, "run_times": {"this_property": ["Our DFT code, r²SCAN single point (10 atoms, 48 k-points): 5 s on 4 vCPUs (Intel Xeon 6975P-C).", "Our DFT code, HSE06 single point with band energies (10 atoms, 90 k-points, bands at 1 k-point): 37 s on 16 vCPUs (Intel Xeon).", "Our DFT code, r²SCAN single point with band energies (10 atoms, 96 k-points, bands at 4 k-points): 9 s on 4 vCPUs (Intel Xeon).", "Our DFT code, r²SCAN DFPT Γ-point phonons, permittivity and Born charges with their ground state (10 atoms, 120 k-points, further k-points of its own for the field's response): 48 s on 16 vCPUs (AMD EPYC).", "pydefect, finite-size charge corrections, 9 runs: 2 to 3 s each on 4 vCPUs (AMD EPYC), summing to 20 s.", "Its runs, timed or not, include those on the perfect crystal, and the semilocal search for the defect's structures."]}}